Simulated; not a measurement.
{"film": "amorphous InGaZnO₄ (cooled at 3 K/ps)", "defect": "an oxygen vacancy", "method": "Plane-wave PAW DFT in VASP 6.6.1, with the potentials In_d, Ga_d_GW, Zn, O and H, at 450 eV, in a periodic amorphous cell of about 72 metal atoms, made self-consistent at the one k-point (¼, ¼, ¼). Each run begins with a rough one in PBEsol, which in a charged cell gives a BRMIX warning, as it starts from neutral atoms. Every run is a single point at a structure that r²SCAN relaxed in our DFT code, in a cell that a learned potential had quenched. A defect's structure is a minimum from a search about one site. It needn't be the lowest there, nor its charge the stable one. The cell has one defect for about 100 O, and a uniform background cancels any charge. Its O are matched to the perfect film's by the least movement, which also names any vacant site, and a distance from the defect is from the nearest of that site and its H. r²SCAN and LAK are meta-GGAs, and HSE06 is a screened hybrid. A shift is a core electron's binding energy, as XPS sees it, less its element's mean in the perfect cell. An initial-state shift has no hole, and is that of the depth of r²SCAN's 1s level, for the metals too. A shift with the hole comes from the cost in total energy of taking an electron from one atom's O 1s, In 3d, Ga 2p or Zn 2p shell and out of the cell, while the valence electrons relax, without spin, and the atoms and the other core electrons are held. That cost less the 1s level's depth is set against its mean over eight O, or two atoms of that metal, drawn at random from the perfect cell, and the difference is added to the initial-state shift. A defect's cell is aligned with the perfect one on the levels of the half of the atoms that lie furthest from the defect. The atoms described are any hydroxyl's O, the nearest metal to any H on metal and, where electrons are trapped, the nearby metal or pair of metals whose spheres gain most s electrons in r²SCAN. Beside an H, those must also match the metals that hold the electrons in our DFT code. If that leaves no O or no metal, the most changed one is added, which is that within 4 Å whose 1s level the defect moves most, up or down. In, Ga and Zn count as bonded to O within 2.65, 2.35 and 2.5 Å, and to H within 2.45, 2.2 and 2.25, and H to O within 1.3.", "film's_making": "The film is modelled by 8 cubic, periodic and stoichiometric cells of 168 atoms, with no surface and no hydrogen of their own. A learned potential cooled each from a melt, at 3 K/ps from 1,900 to 700 K, at no pressure. r²SCAN relaxed the cells to zero pressure, though a cube keeps a shear stress of about 1 GPa, and aged them: it put a vacancy (neutral, and +2) or a proton at each O, or a hydride beside each metal atom, relaxed, undid that and relaxed again, and kept any form that was over 0.04 eV lower with no O–O or metal–metal bond. A wider search can still find lower ones. A sputtered or ALD film isn't made so, and its structure may differ.", "known_errors": "An initial-state shift can have the wrong sign beside a defect: in our first 450 or so defects, r²SCAN's hole added 0.4 to 1.0 eV at a hydroxyl, and took 0.3 to 1.0 eV from a metal with trapped electrons, 0.2 ± 0.1 from a hydride's metal and 0.1 ± 0.2 from an O beside a vacancy. Beside a charged defect that was alone, with no free carriers, the shifts would be roughly 0.2 eV higher for each positive charge and lower for each negative one, which can be 100% of them, and that isn't added. The few drawn atoms leave the zero of the shifts with a hole unsure by about 0.04 eV, or 8% of a shift of 0.5 eV. In five defects' cells, a cutoff of 600 eV or four k-points moved r²SCAN's shifts by at most 0.01 eV, or 2% of their mean size. Between gases, such shifts were within about 5% of those of PySCF with all electrons, though each metal had only two or three gases. No larger cell was tried, and no second code has repeated a film.", "lab_check": "Against hydroxyls' measured O 1s shifts in eight crystalline hydroxides and oxyhydroxides, r²SCAN's were 14% (0.16 eV) off on average, mostly too small, which passes our bar of 25%. LAK's and HSE06's were 12% off. In amorphous InGaZnO₄, ZnGa₂O₄ and ZnAl₂O₄, seven separations of O 1s from a metal's line, less the same in that metal's own oxide, were 92% (0.23 eV) off in r²SCAN, which misses that bar, though the sources themselves scatter by 0.1 to 0.3 eV. The shifts of metal–metal bonds in GaSe and InSe had the right sign and were 33% too small, but are too few for a test. No shift at a vacancy or a hydride was checked.", "series": "XPS shifts: oxygen vacancies in amorphous InGaZnO₄ (cooled at 3 K/ps)", "cell": {"name": "cell 6, site 120", "atoms_with_no_defect": "In24 Ga24 Zn24 O96", "side_Å": 12.9, "film's_density_g/cm³": 5.88}, "charge": "0", "metals_about_the_vacant_site_in_the_perfect_film": "In2Ga", "atoms_within_4_Å_of_the_defect_or_described_below,_by_their_numbers_in_this_cell,_xyz_in_Å": "the vacant site: 0.00 0.00 0.00; In 3: -1.07 0.18 -0.90; In 5: 0.36 -2.26 0.03; O 75: 0.36 -1.31 1.98; Ga 43: 0.61 0.50 2.31; O 122: 2.15 0.93 1.51; O 82: -1.15 -2.01 -1.56; O 118: -2.92 -0.64 0.02; O 119: -1.07 1.13 2.68; In 15: 2.25 2.14 -0.27; O 150: 2.21 -1.94 -1.06; O 116: -1.64 2.03 -1.80; Zn 61: -2.71 0.23 1.73; O 74: 0.45 3.13 0.84; O 141: 2.39 0.90 -2.07; Zn 67: -1.24 2.86 1.71; Ga 45: -1.06 -2.06 2.99; O 99: -2.98 2.20 0.88", "about_this_form": ["In r²SCAN this form's highest filled level lies 0.3 to 0.7 eV under the conduction edge. "], "atoms": [{"line": "O 1s of atom 75", "is": "the most changed O within 4 Å", "neighbours_(and_how_many_O_each_metal_has)": "Ga at 1.86 Å (4 O), Ga at 1.89 Å (4 O), In at 2.17 Å (4 O)", "from_the_defect_Å": 2.4, "in_the_perfect_film": "Ga at 1.87 Å (4 O), Ga at 1.88 Å (4 O), In at 2.21 Å (5 O)", "moved_from_there_Å": 0.3, "initial-state_shift_in_r²SCAN_eV": 0.44, "of_which_the_change_from_the_perfect_film_eV": 0.38, "shift_with_the_hole_eV": {"r²SCAN": 0.34, "LAK": 0.34, "HSE06": 0.36}}, {"line": "In 3d of atom 3", "is": "a metal with a share of the trapped electrons", "neighbours": "O at 2.14, 2.22 and 2.29 Å; nearest metal In at 2.98 Å", "from_the_defect_Å": 1.41, "in_the_perfect_film": "O at 2.05, 2.11, 2.14, 2.14 and 2.37 Å; nearest metal Ga at 3.15 Å", "moved_from_there_Å": 0.72, "s_electrons_gained_in_r²SCAN": 0.27, "initial-state_shift_in_r²SCAN_eV": 0.39, "of_which_the_change_from_the_perfect_film_eV": -0.04, "shift_with_the_hole_eV": {"r²SCAN": -0.28, "LAK": -0.26, "HSE06": -0.33}}], "other_atoms_within_4_Å": {"columns": "the atom (and its neighbours), its distance from the defect in Å, its initial-state shift in r²SCAN, and the change in that from the perfect film, in eV", "rows": ["In 5 (4 O, was 5 O) 2.29 0.54 0.33", "Ga 43 (4 O) 2.44 0.23 0.49", "O 122 (In2Ga) 2.79 0.04 0.27", "O 82 (In3Ga) 2.79 0.23 -0.26", "O 118 (InGaZn) 2.98 -0.02 -0.29", "O 119 (Ga2Zn2) 3.10 0.47 0.35", "In 15 (6 O, was 7 O) 3.11 0.46 -0.02", "O 150 (InGaZn2) 3.13 -0.03 0.09", "O 116 (InGa2) 3.18 0.03 -0.25", "Zn 61 (5 O) 3.22 0.43 0.06", "O 74 (InGaZn2) 3.27 -0.07 0.05", "O 141 (InGaZn2) 3.28 -0.05 0.09", "Zn 67 (4 O) 3.55 -0.12 0.08", "Ga 45 (4 O) 3.78 0.27 0.13", "O 99 (InGaZn2) 3.80 0.38 0.04"]}, "initial-state_shifts_in_r²SCAN_of_the_cell's_95_O": {"mean_change_from_the_perfect_film_of_the_10_within_4_Å_eV": 0.05, "greatest_eV": {"here": 0.92, "at_the_same_sites_in_the_perfect_film": 0.91}, "number_over_+0.8_eV": {"here": 3, "at_the_same_sites_in_the_perfect_film": 2}}, "mean_seconds_for_one_hole_on_16_vCPUs,_with_the_last_two_starting_from_r²SCAN's_orbitals": {"the start in PBEsol": 278, "r²SCAN": 457, "LAK": 454, "HSE06": 2450}, "run_times": ["r²SCAN ground state, with core levels and field gradients, in VASP, 2 runs (167 to 168 atoms): 799 to 939 s each on 16 vCPUs (AMD EPYC).", "single points with a core hole in r²SCAN, then LAK, then HSE06, in VASP, 2 runs (167 atoms): 3,244 to 4,038 s each on 16 vCPUs (Intel Xeon).", "LAK ground state, with core levels and field gradients, in VASP (167 atoms): 1,039 s on 16 vCPUs (AMD EPYC).", "HSE06 ground state, with core levels and field gradients, in VASP (167 atoms): 3,816 s on 16 vCPUs (Intel Xeon)."]}